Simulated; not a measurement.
{"formula": "BeIBr", "space_group": "Ima2", "property": "relaxed structure and formation energy", "method": {"name": "r²SCAN+rVV10", "program": "our DFT code", "known_error": "On crystals of molecules or chains in our tests, it missed measured formation enthalpies by 0.07 eV per atom and volumes by 3% on average. Its competing phases and elements may have used any of our builds. Put on one zero, their energies agreed within 0.13 meV per atom in nine of ten, but about one magnetic run in fifty ended in another state."}, "notes": ["A learned potential took the relaxation's first steps, and DFT finished it. No distortion of lower symmetry was looked for, except any that an order of spins or orbitals brings, so the crystal may be unstable against one.", "The values with spin–orbit coupling rest on a further run, with no atom moved. All the others leave it out. In our tests on six compounds, our DFT code and VASP differed by 0.01 eV per atom on average in the coupling's effect on the formation energy.", "The hull is built from a list of measured and predicted phases of these elements, in the same method. Most of those were relaxed by a learned potential and then loosely by DFT, which in a few left the potential's cell as it was.", "The formation energy is relative to hcp Be, solid I₂ and solid Br₂.", "Our list of phases has no other structure of this formula, so none was compared.", "The gap of a halide in r²SCAN+rVV10 is typically 25 to 35% too narrow, by our tests.", "With spin–orbit coupling a gap in r²SCAN+rVV10 is usually too narrow, so it needn't be nearer the real one than the gap without."], "values": {"formation_energy_eV_per_atom": -0.88, "energy_above_hull_meV_per_atom": 13, "cohesive_energy_eV_per_atom": 3.15, "band_gap_eV": 4.9, "gap_is_direct": false, "least_direct_gap_eV": 4.96, "density_g_per_cm3": 3.9, "volume_Å3_per_atom": 30.64, "magnetic_order": "none", "formation_energy_with_spin_orbit_eV_per_atom": -0.868, "band_gap_with_spin_orbit_eV": 4.74, "least_direct_gap_with_spin_orbit_eV": 4.74, "dimensions_of_bonding": 1, "is_polar": true, "nearest_neighbours_Å": {"Be–Br": 2.19, "Be–I": 2.42}, "neighbours": {"Be": "2 Br at 2.19 Å (114° apart) and 2 I at 2.42 Å [BeBr₂I₂ tetrahedron, angles 102 to 114°]", "I": "2 Be at 2.42 Å (73° apart)", "Br": "2 Be at 2.19 Å (82° apart)"}, "shortest_distances_of_other_pairs_Å": {"Be–Be": 2.88}, "lowest_mixture_of_other_formulas": [{"formula": "BeBr2", "space_group": "Ibam", "share_of_atoms": 0.5, "formation_energy_eV_per_atom": -1.137, "structure_is_from": "the Materials Project"}, {"formula": "BeI2", "space_group": "I4_1/acd", "share_of_atoms": 0.5, "formation_energy_eV_per_atom": -0.65, "structure_is_from": "the Materials Project"}], "energy_above_that_mixture_meV_per_atom": 13}, "structure": {"cell": {"a": 5.757, "b": 5.914, "c": 10.799}, "sites": [["Be", "4a", 0, 0, 0], ["I", "4b", 0.25, 0.2379, 0.1239], ["Br", "4b", 0.25, 0.6942, 0.3896]], "relaxed_in": "r²SCAN+rVV10", "before_relaxation": {"source": "a calculated one from the Open Quantum Materials Database", "space_group": "Ima2", "cell": {"a": 5.823, "b": 6.389, "c": 11.787}, "sites": [["Be", "4a", 0, 0, 0], ["I", "4b", 0.25, 0.2218, 0.1132], ["Br", "4b", 0.25, 0.6769, 0.3976]]}}, "notes_on_the_results": {"notes": ["Through its 2 I and 2 Br, Be shares edges with 2 Be.", "The strongest bonds, judged by their lengths, form chains, and the shortest contact between those is I–Br at 3.94 Å.", "No moments survive from a start with parallel spins.", "The band gap is indirect, from the zone-boundary point k = (0, 0, 1) to Γ. The least direct gap lies at a point near k = (0.09, 0, 1). Here k is in the reciprocal axes of the conventional cell."]}, "run_times": {"relaxation_and_ground_state": ["The learned potential PET-MAD, first guess at the structure, which DFT may not use (6 atoms): 15 s on 4 vCPUs (Intel Xeon).", "Our DFT code, r²SCAN+rVV10 single point, 2 runs (6 atoms): 7 s (32 k-points) and 18 s (48 k-points, spin-polarised) on 4 vCPUs (Intel Xeon).", "Our DFT code, r²SCAN+rVV10 relaxation (6 atoms, 48 k-points, 8 steps): 26 s on 4 vCPUs (Intel Xeon).", "Our DFT code, r²SCAN+rVV10 relaxation (6 atoms, 240 k-points, 2 steps): 8 s on 16 vCPUs (Intel Xeon).", "Our DFT code, r²SCAN+rVV10 single point with band energies, 4 runs (6 atoms, 72 k-points): from 9 s (bands at 15 k-points) to 20 s (bands at 76 k-points) on 4 vCPUs (Intel Xeon), summing to 48 s.", "Our DFT code, r²SCAN+rVV10+SOC single point with band energies (6 atoms, 32 k-points, bands at 11 k-points): 17 s on 4 vCPUs (Intel Xeon).", "Our DFT code, r²SCAN+rVV10+SOC single point with band energies (6 atoms, 32 k-points, with a search for the band edges over many further k-points): 15 s on 16 vCPUs (Intel Xeon).", "Together these used 15 vCPU-minutes."]}}